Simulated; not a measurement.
{"formula": "LaCuSb2", "space_group": "P4/nmm", "property": "Bader charges", "method": {"name": "r²SCAN+rVV10, with Bader's analysis of the density", "program": "our DFT code", "known_error": "In our tests on over 100 crystals, our DFT code's and VASP's mean charges of an element differed by 0.01 e in the median, and by about 0.3 e at most, in perchlorates, where our DFT code's match a calculation with all the electrons."}, "notes": ["Sites are numbered by element in the order of the structure's list, and are given only where an element's atoms differ by 0.05 e or more.", "A Bader charge is not an oxidation state: in a salt it's usually smaller, and in an alloy it also counts how the atoms share the space.", "Our own script averages the atoms' charges, and gives any maximum of the density on a bond between two like atoms of a non-metal or metalloid to those atoms.", "Electrons between the atoms, as in an electride, count as an atom's unless the density has a maximum there.", "The values leave out spin–orbit coupling."], "structure": {"origin_choice": 2, "cell": {"a": 4.365, "c": 10.387}, "sites": [["La", "2c", 0.25, 0.25, 0.2501], ["Cu", "2a", 0.75, 0.25, 0], ["Sb", "2b", 0.75, 0.25, 0.5], ["Sb", "2c", 0.25, 0.25, 0.856]], "relaxed_in": "r²SCAN+rVV10", "starting_structure": "a calculated one from the Materials Project"}, "values": {"mean_charges_e": {"La": 1.5, "Cu": -0.09, "Sb": -0.71}, "charges_of_unlike_sites_e": {"Sb1": -0.57, "Sb2": -0.84}, "mean_basin_volumes_Å3": {"La": 22.6, "Cu": 15.1, "Sb": 30.7}}, "ground_state": {"method": "r²SCAN+rVV10", "program": "our DFT code", "energy_above_hull_meV_per_atom": 0, "magnetic_order": "none"}, "run_times": {"this_property": ["Our DFT code, r²SCAN+rVV10 single point with Bader charges (8 atoms, 432 k-points): 18 s on 4 vCPUs (AMD EPYC)."]}}